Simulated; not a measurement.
{"formula": "Sb4Se3S3", "space_group": "P2_1/m", "property": "pair of antisites", "of": {"defect": "S and Se on each other's sites", "charge": 0}, "method": {"name": "r²SCAN+rVV10 supercell, relaxed in a fixed cell", "program": "dft", "known_error": "It wasn't checked against measurement; in seven tests a larger cell changed it by up to 0.34 eV, and may change it by more where the two atoms aren't neighbours or leave their sites."}, "notes": ["Two nearby atoms of unlike elements, from among S and Se, were exchanged in a supercell of 60 atoms that repeats every 11.4 Å, and all atoms were relaxed in the fixed cell.", "Only the neutral defect was calculated, though in a crystal with a gap a charged one may cost less.", "An element's sites are numbered in the order in which the structure lists them.", "The values leave out spin–orbit coupling.", "The remaining notes are on the crystal's structure and ground state.", "Without spin–orbit coupling, a narrow gap in r²SCAN+rVV10 of a compound of Sb, Te, Hg or Tl can be too wide as well as too narrow."], "values": {"energy_to_exchange_two_nearby_atoms_eV": 0.0}, "structure": {"cell": {"a": 11.366, "b": 3.913, "c": 11.876, "beta": 91}, "sites": [["Sb", "2e", 0.0246, 0.25, 0.3555], ["Sb", "2e", 0.4655, 0.25, 0.858], ["Sb", "2e", 0.6762, 0.25, 0.5312], ["Sb", "2e", 0.8296, 0.25, 0.0269], ["Se", "2e", 0.443, 0.25, 0.3698], ["Se", "2e", 0.697, 0.25, 0.2094], ["Se", "2e", 0.817, 0.25, 0.7128], ["S", "2e", 0.0586, 0.25, 0.8836], ["S", "2e", 0.1237, 0.25, 0.5415], ["S", "2e", 0.3784, 0.25, 0.0462]], "relaxed_in": "r²SCAN+rVV10", "starting_structure": "an ordered model of a disordered alloy, made by putting other elements into a structure from the Materials Project or the Crystallography Open Database and relaxing it with the learned potential PET-OMat"}, "ground_state": {"method": "r²SCAN+rVV10", "program": "dft", "energy_above_hull_meV_per_atom": 1, "magnetic_order": "none"}, "notes_on_the_results": {"notes": ["The cheapest pair is S1–Se3 (3.39 Å), whose exchange takes 0.00 eV.", "The mean distance to the atoms that were nearest to each site goes from 2.55 to 2.69 Å with Se on S1's site (2 Sb) and from 2.75 to 2.63 Å with S on Se3's site (3 Sb, which end at 2.53 to 2.68 Å).", "The crystal's gap in r²SCAN+rVV10 is 1.17 eV, and the swap leaves no level deep in it, and no free electrons or holes.", "A learned potential (PET-OMat) gave DFT its first guesses, and found no other low minimum by pushing the atoms around this pair, leaving aside any in which it goes back. Also relaxed: S1–Se1 (7.18 Å), 0.01 eV higher; another S1–Se1 (7.18 Å), 0.01 eV higher; S1–Se2 (3.59 Å), 0.01 eV higher; S1–Se1 (6.69 Å), 0.01 eV higher; another S1–Se1 (6.69 Å), 0.01 eV higher; S3–Se1 (3.90 Å), 0.05 eV higher; S3–Se3 (4.14 Å), 0.05 eV higher; S3–Se2 (4.08 Å), 0.06 eV higher; S3–Se2 (3.70 Å), 0.06 eV higher; S2–Se3 (4.07 Å), 0.07 eV higher; S2–Se1 (4.19 Å), 0.07 eV higher; S2–Se2 (4.06 Å), 0.07 eV higher; and 1 more. The relaxation kept any symmetry that the pair has, which may be all that stops its atoms from going back."]}, "run_times": {"this_property": ["The learned potential PET-OMat, relaxations of a supercell with an antisite pair (60 atoms, 14 defect positions): 33 s on 16 vCPUs (AMD EPYC).", "r²SCAN+rVV10 relaxation in a fixed cell, 13 runs (60 atoms, 4 k-points): from 31 s to 41 s (both of those: 5 steps) on 16 vCPUs (AMD EPYC), summing to 7.7 min.", "r²SCAN+rVV10 single point, 36 runs (60 atoms): from 30 s to 50 s (both of those: 4 k-points, spin-polarised) on 16 vCPUs (AMD EPYC), summing to 23 min.", "r²SCAN+rVV10 single point (20 atoms, 36 k-points): 20 s on 4 vCPUs (Intel Xeon 6975P-C).", "Together these used 8.3 vCPU-hours.", "Its runs, timed or not, include those on the perfect crystal."]}}